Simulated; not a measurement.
{"series": "SiH2I*, on the clean faces of conductors", "what_changes": "the face", "about": "These values are gathered from the members' own records, and the series may have further members that aren't given here. A pair of members is compared in the methods that have both. The methods disagree on it if two put it in opposite orders, each by more than any stated margin, and it's otherwise too close to tell if one is within that margin. Signs are counted likewise. A percentage is null where the mean size is within the margin. Agreement between methods doesn't show that they're right.", "quantities": [{"quantity": "the energy of SiH4(g) + HI(g) → SiH2I* + 1.5 H2(g), in eV", "methods_and_checks": ["Plane-wave PAW DFT. rev-vdW-DF2 made the structures and vibrations, from starts that learned potentials proposed, and r²SCAN+rVV10, optB88-vdW and RPBE are single points on those structures. optB88-vdW is close kin to rev-vdW-DF2, so their agreement shows little, and RPBE has no dispersion, so it binds large fragments too weakly. A star marks what is adsorbed. Each fragment is alone in its cell on a clean face, where a film that grows is crowded and rough. Energies are electronic, with no zero-point energy unless they say so. Against 9 binding energies of H, O and small molecules on Ru, Rh and Ir, derived from measurements, the mean absolute error was 0.33 eV (29% of the mean size) in rev-vdW-DF2, 0.49 (43%) in r²SCAN+rVV10, 0.33 (29%) in optB88-vdW and 0.29 (25%) in RPBE. In rev-vdW-DF2, all of them were too strong. RPBE's error is mostly that of NH₃ and two alkanes, which it binds too weakly or not at all. In rev-vdW-DF2, 7 differences between them of over 0.2 eV (0.61 on average) were 25% off, and 100% had the right sign. So rev-vdW-DF2 missed our pass mark (0.2 eV and 25%, with differences under 50% off and 85% right in sign). Trends between faces are barely tested. No measured case had a halogen, a precursor or a large ligand, or was on Mo or a compound."], "members": [{"member": "C49-TiSi₂(021)", "rev-vdW-DF2": -1.76, "r²SCAN+rVV10": -1.86, "optB88-vdW": -1.74, "RPBE": -1.01}, {"member": "C54-TiSi₂(111)", "rev-vdW-DF2": -1.49, "r²SCAN+rVV10": -1.47, "optB88-vdW": -1.46, "RPBE": -0.79}, {"member": "C54-TiSi₂(131)", "rev-vdW-DF2": -2.64, "r²SCAN+rVV10": -2.63, "optB88-vdW": -2.58, "RPBE": -1.69}, {"member": "CoSi(100)", "rev-vdW-DF2": -2.73, "r²SCAN+rVV10": -3.03, "optB88-vdW": -2.54, "RPBE": -1.78}, {"member": "CoSi₂(110)", "rev-vdW-DF2": -1.95, "r²SCAN+rVV10": -2.13, "optB88-vdW": -1.91, "RPBE": -1.17}, {"member": "CoSi₂(111)", "rev-vdW-DF2": -1.8, "r²SCAN+rVV10": -1.96, "optB88-vdW": -1.77, "RPBE": -1.09}, {"member": "CsCl-type RuSi(110)", "rev-vdW-DF2": -2.31, "r²SCAN+rVV10": -2.42, "optB88-vdW": -2.26, "RPBE": -1.42}, {"member": "Cu(111)", "rev-vdW-DF2": -1.78, "r²SCAN+rVV10": -2.15, "optB88-vdW": -1.72, "RPBE": -0.84}, {"member": "HfSi(210)", "note": "In DFT 1 of its 5 starts didn't stay whole, and the lowest of those became SiH2* + I*, so this minimum may be a high and short-lived one, whose energy is no guide to how strongly the face binds it.", "rev-vdW-DF2": -2.33, "r²SCAN+rVV10": -2.36, "optB88-vdW": -2.3, "RPBE": -1.43}, {"member": "IrSi(011)", "note": "In DFT 1 of its 4 starts didn't stay whole, and the lowest of those became SiH2* + I*, so this minimum may be a high and short-lived one, whose energy is no guide to how strongly the face binds it.", "rev-vdW-DF2": -2.59, "r²SCAN+rVV10": -2.89, "optB88-vdW": -2.45, "RPBE": -1.75}, {"member": "MnP-type RhSi(011)", "rev-vdW-DF2": -2.32, "r²SCAN+rVV10": -2.48, "optB88-vdW": -2.23, "RPBE": -1.46}, {"member": "Mo(110)", "note": "In DFT 2 of its 3 starts didn't stay whole, and the lowest of those became SiH* + H* + I*, so this minimum may be a high and short-lived one, whose energy is no guide to how strongly the face binds it.", "rev-vdW-DF2": -2.98, "r²SCAN+rVV10": -3.26, "optB88-vdW": -2.86, "RPBE": -2.31}, {"member": "Mo(321)", "note": "In DFT 2 of its 3 starts didn't stay whole, and the lowest of those became 2 H* + I* + Si*, so this minimum may be a high and short-lived one, whose energy is no guide to how strongly the face binds it.", "rev-vdW-DF2": -2.78, "r²SCAN+rVV10": -3.07, "optB88-vdW": -2.68, "RPBE": -2.12}, {"member": "Mo₃Si(110)", "note": "In DFT 2 of its 5 starts didn't stay whole, and the lowest of those became SiH2* + I*, so this minimum may be a high and short-lived one, whose energy is no guide to how strongly the face binds it.", "rev-vdW-DF2": -2.01, "r²SCAN+rVV10": -1.99, "optB88-vdW": -2.01, "RPBE": -1.2}, {"member": "Mo₅Si₃(110)", "rev-vdW-DF2": -2.3, "r²SCAN+rVV10": -2.4, "optB88-vdW": -2.27, "RPBE": -1.5}, {"member": "NbSi₂(10-12)", "note": "It is 0.26 eV higher in rev-vdW-DF2 in the lowest pose found with no bond past the usual limit.", "rev-vdW-DF2": -2.04, "r²SCAN+rVV10": -2.06, "optB88-vdW": -1.86, "RPBE": -1.18}, {"member": "NiSi(010)", "rev-vdW-DF2": -1.85, "r²SCAN+rVV10": -2.03, "optB88-vdW": -1.85, "RPBE": -1.04}, {"member": "NiSi(111)", "rev-vdW-DF2": -1.83, "r²SCAN+rVV10": -1.95, "optB88-vdW": -1.88, "RPBE": -1.16}, {"member": "NiSi₂(111)", "rev-vdW-DF2": -1.57, "r²SCAN+rVV10": -1.69, "optB88-vdW": -1.63, "RPBE": -0.93}, {"member": "PtSi(011)", "rev-vdW-DF2": -1.79, "r²SCAN+rVV10": -1.99, "optB88-vdW": -1.82, "RPBE": -1.23}, {"member": "TaSi₂(10-12)", "rev-vdW-DF2": -1.77, "r²SCAN+rVV10": -1.87, "optB88-vdW": -1.74, "RPBE": -0.98}, {"member": "TiSi(210)", "note": "In DFT 1 of its 3 starts didn't stay whole, and the lowest of those became SiH2* + I*, so this minimum may be a high and short-lived one, whose energy is no guide to how strongly the face binds it.", "rev-vdW-DF2": -2.16, "r²SCAN+rVV10": -2.15, "optB88-vdW": -2.11, "RPBE": -1.23}, {"member": "Ti₅Si₃(0001)", "note": "It has no spin in r²SCAN+rVV10, which would make the slab a stronger magnet. Its energy includes rev-vdW-DF2's change with spin less the clean slab's, of -0.01 eV. It had the program's warning on its electronic state: unconfirmed state.", "rev-vdW-DF2": -3.3, "r²SCAN+rVV10": -3.42, "optB88-vdW": -3.2, "RPBE": -2.31}, {"member": "ZrSi₂(021)", "note": "It has a pose 0.24 eV lower in rev-vdW-DF2 that counts as broken, though its Si–I distance is only 3.39 Å, so its energy depends on where a bond is taken to end. In DFT 1 of its 6 starts didn't stay whole, and the lowest of those became SiH2* + I*, so this minimum may be a high and short-lived one, whose energy is no guide to how strongly the face binds it.", "rev-vdW-DF2": -1.94, "r²SCAN+rVV10": -2.05, "optB88-vdW": -1.93, "RPBE": -1.21}, {"member": "hexagonal MoSi₂(10-11)", "note": "It moves an atom of the slab by 0.8 Å, so it doesn't simply lie on the face as that was cut. In DFT 2 of its 5 starts didn't stay whole, and the lowest of those became SiHI* + H*, so this minimum may be a high and short-lived one, whose energy is no guide to how strongly the face binds it.", "rev-vdW-DF2": -1.74, "r²SCAN+rVV10": -1.87, "optB88-vdW": -1.67, "RPBE": -0.85}, {"member": "tetragonal MoSi₂(110)", "note": "In DFT 1 of its 3 starts didn't stay whole, and the lowest of those became SiH2* + I*, so this minimum may be a high and short-lived one, whose energy is no guide to how strongly the face binds it.", "rev-vdW-DF2": -2.42, "r²SCAN+rVV10": -2.42, "optB88-vdW": -2.39, "RPBE": -1.53}, {"member": "tetragonal MoSi₂(112)", "rev-vdW-DF2": -1.71, "r²SCAN+rVV10": -1.82, "optB88-vdW": -1.77, "RPBE": -1.13}, {"member": "tetragonal WSi₂(112)", "note": "In DFT 1 of its 5 starts didn't stay whole, and the lowest of those became SiH2* + I*, so this minimum may be a high and short-lived one, whose energy is no guide to how strongly the face binds it.", "rev-vdW-DF2": -1.74, "r²SCAN+rVV10": -1.85, "optB88-vdW": -1.8, "RPBE": -1.16}, {"member": "δ-Ni₂Si(100)", "note": "It has a pose 0.11 eV lower in rev-vdW-DF2 that counts as broken, though its Si–I distance is only 3.35 Å, so its energy depends on where a bond is taken to end. In DFT 1 of its 6 starts didn't stay whole, and the lowest of those became SiH2* + I*, so this minimum may be a high and short-lived one, whose energy is no guide to how strongly the face binds it.", "rev-vdW-DF2": -2.98, "r²SCAN+rVV10": -3.35, "optB88-vdW": -2.78, "RPBE": -2.1}], "agreement": {"margin": 0.05, "all methods but RPBE": {"on_each_member's_sign": {"agree": 29, "disagree": 0}, "on_each_pair's_order": {"agree": 335, "disagree": 16, "too_close_to_tell": 55}}, "all methods": {"on_each_member's_sign": {"agree": 29, "disagree": 0}, "on_each_pair's_order": {"agree": 313, "disagree": 30, "too_close_to_tell": 63}}, "r²SCAN+rVV10 against rev-vdW-DF2": {"on_each_member's_sign": {"agree": 29, "disagree": 0}, "on_each_pair's_order": {"agree": 346, "disagree": 8, "too_close_to_tell": 52}, "mean_difference": -0.138, "mean_absolute_difference_as_percent_of_the_mean_size": 6.6, "mean_absolute_difference_in_changes_between_members_as_percent_of_their_mean_size": 23.8}, "optB88-vdW against rev-vdW-DF2": {"on_each_member's_sign": {"agree": 29, "disagree": 0}, "on_each_pair's_order": {"agree": 352, "disagree": 1, "too_close_to_tell": 53}, "mean_difference": 0.0483, "mean_absolute_difference_as_percent_of_the_mean_size": 3.1, "mean_absolute_difference_in_changes_between_members_as_percent_of_their_mean_size": 15.0}, "RPBE against rev-vdW-DF2": {"on_each_member's_sign": {"agree": 29, "disagree": 0}, "on_each_pair's_order": {"agree": 328, "disagree": 9, "too_close_to_tell": 69}, "mean_difference": 0.793, "mean_absolute_difference_as_percent_of_the_mean_size": 36.8, "mean_absolute_difference_in_changes_between_members_as_percent_of_their_mean_size": 26.7}}}]}